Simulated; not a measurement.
{"formula": "Sr2SiSe4", "space_group": "Ama2", "property": "second-order optical susceptibility", "method": {"name": "r²SCAN perturbation theory to third order, for the electrons at low frequency with the ions held, on the structure from r²SCAN+rVV10", "program": "The DFT code, with our own scripts for the figures over directions", "known_error": "In our tests on 17 crystals with gaps over 1.5 eV in r²SCAN, a main entry was typically 15% from the one measured with infrared light and at worst 3 times it, in NaNO₂, and small entries were far rougher."}, "notes": ["The response has local fields but no excitons, and keeps r²SCAN's own gap, which is about 2.9 eV on its k-mesh, though a mesh can miss the band edges.", "d is half of χ⁽²⁾, in Voigt's notation with x, y and z along a, b and c. Symmetry, and Kleinman's at low frequency, gives the entries that aren't listed, and all change sign in the inverted crystal.", "A powder's d is Kurtz and Perry's root mean square over orientations, which ignores phase matching. The largest d is a size, without its sign.", "The remaining notes are on the crystal's structure and ground state.", "The gap in r²SCAN+rVV10 is typically 20 to 30% too narrow, by our tests."], "structure": {"cell": {"a": 10.167, "b": 10.503, "c": 7.4}, "sites": [["Sr", "4a", 0, 0, 0], ["Sr", "4b", 0.25, 0.1908, 0.4417], ["Si", "4b", 0.25, 0.2733, 0.9589], ["Se", "4b", 0.25, 0.0815, 0.8123], ["Se", "4b", 0.25, 0.4267, 0.7387], ["Se", "8c", 0.0653, 0.2844, 0.1328]], "relaxed_in": "r²SCAN+rVV10", "starting_structure": "a calculated one, made by putting other elements into a structure from the Materials Project or the Crystallography Open Database and relaxing it with the learned potential PET-OMat"}, "values": {"powder_d_pm_per_V": 10.4, "largest_d_with_pump_and_harmonic_polarised_alike_pm_per_V": 15.6, "light_polarised_for_that_d": "at θ = 52° from z and φ = 90° from x", "d_pm_per_V": {"d32": -12.6, "d31": 11.5, "d33": -4.73}, "refractive_indices_for_light_polarised": {"along a": 2.261, "along b": 2.223, "along c": 2.286}, "miller_ratio_pm_per_V": 0.152}, "ground_state": {"method": "r²SCAN+rVV10", "program": "dft", "energy_above_hull_meV_per_atom": 10, "magnetic_order": "none"}, "notes_on_the_results": {"notes": ["Miller's ratio is the powder's d over the cube of the mean linear susceptibility. The run bounds its own numerical error at 0.01 pm/V in an entry of d.", "The remaining notes are on the crystal's structure and ground state.", "The crystal lies 10 meV per atom above another structure of this formula, one from our own calculations in space group P2_1."]}, "run_times": {"this_property": ["r²SCAN DFPT Raman tensors and χ⁽²⁾ with their ground state (14 atoms, 48 k-points, further k-points of its own for the field's response): 84 s on 16 vCPUs (AMD EPYC)."]}}